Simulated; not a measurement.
{"material": "amorphous SiO₂/largely crystalline HfO₂ with an oxide layer of 50% Mg and 50% Zr", "family": "dipole layers between amorphous silica and largely crystalline hafnia", "design": {"dopant": "Zr", "codopant": "Mg", "share": 50}, "added_cations_1e14_per_cm2": {"Mg": 3.63, "Zr": 3.63}, "method": "Learned potentials made this structure. NEP89 quenched the two films, and PET-MAD relaxed them, and then, with every mass set to 25 u, melted the middle of the stack at 5000 K, held it at 3200 K for 4.5 ps, cooled it to 1400 K in 9 ps and then to 100 K, and relaxed it. r²SCAN at 500 eV (PAW, Γ point, dipole correction) then relaxed it for up to 12 steps, towards 0.12 eV/Å. Atoms tagged 0 stayed where the potentials put them, and those tagged 2 moved as one body. The undoped stacks' and crystalline oxides' values were calculated beforehand in the DFT code, with the same PAW files. A threshold shift is the vacuum step of a blank, which is the same stack with a layer of HfO₂, less this stack's.", "check_against_measurements": "This method missed its check: for six elements, differences between mean shifts were 0.32 V off, where 0.25 was allowed and predicting no change gives 0.44. That supports a large change's direction, and not its size. The other quantities are unchecked. No measured shift was compared for Zr.", "limits": "There is no silicon channel, gate metal or fixed charge, and the layer was put at the interface by hand. The potentials have no explicit long-range electrostatics. PET-MAD's energies favour large dipoles more than r²SCAN's do, so it probably exaggerates differences between layers. The slab's free faces can set its gap. The melt's height is fixed by an assumed volume for each oxide, which the added thickness mostly repeats.", "note": "This is one small glass. Its step scatters from glass to glass by 0.6 to 1.2 V, depending on the layer, so only the mean of many is a prediction. A state's shares are as the DFT code divides it among the atoms, and another division would give other shares.", "zero_of_the_shifts": "The blank only adds HfO₂ to HfO₂, which should shift nothing, yet its vacuum step lies 0.26 ± 0.05 V from that of the stack with no layer, for an unknown cause. So the zero of these shifts is unsure by about that much, and those from the blank were mostly more negative than the measured ones. This layer's mean shift is negative from the blank and positive from the stack with no layer, so the calculation doesn't show which way it moves a threshold.", "threshold_shift_of_all_cells_V": {"mean": -0.186, "standard_error": 0.068, "cells": 127, "mean_from_the_stack_with_no_layer": 0.075}, "r2SCAN": {"vacuum_step_hafnia_less_silica_eV": -0.757, "slab_gap_eV": 4.395, "highest_filled_state_shares": {"O": 0.95, "Si": 0.0, "Hf": 0.03, "Zr": 0.01, "Mg": 0.01}, "lowest_empty_state_shares": {"O": 0.39, "Si": 0.0, "Hf": 0.56, "Zr": 0.03, "Mg": 0.01}, "threshold_shift_V": -0.532, "largest_force_left_eV_per_angstrom": 0.114, "dopants": {"Mg": {"effective_coordination_number": 4.44, "oxygen_bond_angstrom": 2.062, "share_of_its_oxygens_on_Si": 0.29, "share_of_its_oxygens_on_Hf": 0.71}, "Zr": {"effective_coordination_number": 4.53, "oxygen_bond_angstrom": 2.04, "share_of_its_oxygens_on_Si": 0.5, "share_of_its_oxygens_on_Hf": 0.39}}, "Si_O_Si_bridges": 41, "oxygens_on_one_Si": 13, "O_O_bonds": 0}, "structure_from_the_learned_potentials": {"cell_angstrom": [10.5, 10.5, 29.0], "elements": "O O O Si O Si Si Si Si O O O Si O O Si O O Si O Si O O Si O Si O Si O Si O O O O O Si O O Si O Si O O O O O O Si O O O O O O O Si O Si Si Si Si O Si O O O O O Si O O O O Hf O Hf Hf O O O O O O O O O Hf Hf O O O Hf O Hf O O O O Hf O Hf O O O Hf O Hf Hf O O O O Hf Hf Hf O Hf Hf O Hf O O O Hf Hf Hf O O O Hf O Hf O O O O O O O O Hf O O O O O O Zr O Mg O Zr O Mg O Zr O Zr O Mg O O Mg O", "tags": "10100111100101111100001100001000111111010101001000010001111010110101010022122122122221112121112222212211211121221221111211112212122111212111122211111111111111111111", "positions_angstrom": [[2.77, 5.037, 10.451], [8.64, 5.703, 7.73], [2.302, 9.835, 9.326], [5.654, 4.928, 6.921], [6.681, 10.021, 9.03], [6.007, 0.966, 9.307], [3.862, 4.637, 11.62], [2.132, 7.801, 12.53], [1.565, 4.783, 9.427], [6.353, 4.644, 8.367], [8.553, 8.902, 7.612], [3.594, 7.386, 16.107], [1.719, 0.686, 8.712], [4.563, 3.192, 11.348], [8.559, 7.66, 12.892], [9.314, 0.235, 11.168], [4.722, 0.829, 10.267], [0.858, 2.777, 12.538], [2.967, 1.622, 6.142], [2.766, 3.223, 5.831], [8.082, 9.222, 9.11], [2.188, 3.916, 8.2], [8.007, 8.059, 10.235], [0.531, 2.591, 10.978], [8.873, 7.211, 5.583], [7.969, 4.474, 8.577], [9.904, 9.843, 5.571], [2.728, 4.519, 6.785], [7.257, 0.34, 15.534], [0.227, 0.651, 6.112], [0.451, 7.987, 6.953], [4.494, 1.259, 5.649], [1.38, 1.633, 9.995], [9.284, 10.179, 9.678], [8.197, 4.268, 10.17], [2.794, 8.334, 9.597], [3.107, 1.171, 12.348], [5.034, 5.772, 11.349], [8.563, 2.838, 6.189], [1.269, 6.598, 13.096], [8.208, 5.837, 6.16], [7.025, 1.91, 10.15], [2.876, 1.287, 7.736], [9.431, 1.947, 10.839], [8.455, 3.114, 7.803], [5.592, 3.574, 6.055], [9.744, 5.342, 14.396], [9.53, 8.482, 6.399], [0.432, 0.506, 7.728], [6.58, 5.996, 6.112], [1.726, 0.815, 5.45], [1.906, 7.883, 10.898], [4.114, 5.325, 7.046], [0.811, 6.047, 8.739], [7.326, 1.817, 5.774], [7.701, 8.44, 11.819], [6.126, 8.191, 11.956], [4.483, 1.602, 11.696], [4.847, 7.375, 11.468], [1.43, 6.865, 7.487], [7.988, 2.883, 10.974], [1.761, 5.754, 6.336], [6.333, 4.611, 15.308], [0.395, 4.01, 10.235], [8.563, 4.352, 5.504], [3.783, 7.507, 12.734], [5.712, 1.647, 7.888], [4.315, 8.103, 10.12], [5.797, 2.002, 6.317], [8.015, 10.118, 11.956], [2.737, 7.598, 8.117], [9.898, 2.016, 5.808], [8.234, 3.048, 21.736], [9.708, 10.046, 23.121], [3.798, 6.428, 18.575], [9.71, 3.047, 23.121], [1.871, 8.296, 22.018], [7.034, 8.159, 19.945], [0.504, 4.795, 23.489], [2.984, 6.546, 21.733], [2.613, 2.194, 17.304], [5.705, 6.548, 21.539], [8.563, 1.298, 23.55], [3.312, 4.797, 23.547], [8.232, 6.55, 21.737], [1.822, 4.66, 15.603], [2.48, 3.009, 19.159], [3.132, 8.378, 17.927], [0.503, 8.297, 23.492], [6.543, 5.564, 13.998], [5.704, 10.047, 21.54], [5.711, 10.165, 19.393], [7.026, 1.234, 19.961], [0.637, 6.543, 19.302], [0.457, 3.046, 21.533], [5.752, 1.296, 23.496], [2.986, 3.047, 21.733], [8.563, 8.299, 23.55], [4.458, 3.046, 23.123], [1.745, 10.0, 17.733], [7.121, 1.298, 22.025], [3.31, 1.298, 23.546], [7.614, 5.018, 16.21], [1.156, 1.108, 15.102], [7.122, 4.798, 22.023], [0.538, 3.246, 18.232], [5.535, 6.703, 19.441], [7.988, 1.316, 17.495], [0.455, 10.046, 21.534], [6.583, 4.93, 19.853], [0.455, 6.547, 21.534], [8.564, 4.799, 23.549], [6.465, 9.052, 16.285], [7.119, 8.298, 22.026], [1.873, 4.795, 22.018], [9.386, 5.944, 18.436], [0.71, 1.556, 16.967], [1.54, 0.561, 13.302], [9.878, 8.39, 19.251], [4.455, 10.046, 23.124], [9.855, 0.779, 18.48], [7.409, 9.862, 18.039], [1.725, 4.842, 19.899], [8.303, 7.67, 18.256], [1.872, 1.297, 22.017], [9.708, 6.547, 23.121], [1.824, 8.272, 19.844], [5.752, 4.796, 23.494], [1.576, 6.842, 17.619], [4.455, 6.545, 23.124], [5.707, 3.046, 21.539], [6.012, 3.006, 19.29], [9.342, 2.253, 16.313], [8.443, 7.968, 16.256], [3.31, 8.297, 23.545], [4.455, 8.591, 19.52], [0.503, 1.298, 23.489], [1.602, 1.304, 19.951], [3.134, 4.655, 13.036], [6.273, 8.03, 14.696], [0.638, 9.97, 19.408], [2.983, 10.047, 21.734], [8.232, 10.048, 21.737], [5.751, 8.297, 23.498], [6.258, 3.039, 14.945], [8.174, 3.062, 18.637], [4.746, 9.813, 17.245], [7.035, 1.622, 13.948], [5.604, 1.134, 12.775], [4.781, 6.821, 14.499], [4.458, 1.271, 19.373], [1.116, 4.76, 13.81], [4.227, 3.86, 18.66], [9.824, 2.677, 19.728], [7.865, 2.874, 12.548], [8.234, 6.619, 14.618], [6.1, 2.007, 17.482], [3.17, 5.54, 16.826], [4.866, 5.084, 15.826], [9.109, 4.222, 17.277], [1.928, 9.144, 13.37], [0.087, 0.078, 12.054], [4.279, 1.262, 17.352], [6.331, 7.335, 17.672]]}, "structure_after_r2SCAN": {"cell_angstrom": [10.5, 10.5, 29.0], "elements": "O O O Si O Si Si Si Si O O O Si O O Si O O Si O Si O O Si O Si O Si O Si O O O O O Si O O Si O Si O O O O O O Si O O O O O O O Si O Si Si Si Si O Si O O O O O Si O O O O Hf O Hf Hf O O O O O O O O O Hf Hf O O O Hf O Hf O O O O Hf O Hf O O O Hf O Hf Hf O O O O Hf Hf Hf O Hf Hf O Hf O O O Hf Hf Hf O O O Hf O Hf O O O O O O O O Hf O O O O O O Zr O Mg O Zr O Mg O Zr O Zr O Mg O O Mg O", "tags": "10100111100101111100001100001000111111010101001000010001111010110101010022122122122221112121112222212211211121221221111211112212122111212111122211111111111111111111", "positions_angstrom": [[2.802, 4.997, 10.47], [8.64, 5.703, 7.73], [2.271, 9.838, 9.334], [5.654, 4.928, 6.921], [6.681, 10.021, 9.03], [6.006, 0.968, 9.309], [3.977, 4.69, 11.599], [2.109, 7.766, 12.46], [1.592, 4.796, 9.433], [6.353, 4.644, 8.367], [8.553, 8.902, 7.612], [3.38, 6.917, 15.922], [1.719, 0.686, 8.712], [4.674, 3.235, 11.379], [8.438, 7.544, 12.866], [9.359, 0.251, 11.102], [4.703, 0.888, 10.25], [0.905, 2.76, 12.459], [2.967, 1.622, 6.142], [2.766, 3.223, 5.831], [8.082, 9.222, 9.11], [2.188, 3.916, 8.2], [8.05, 8.06, 10.229], [0.532, 2.604, 10.911], [8.873, 7.211, 5.583], [7.969, 4.474, 8.577], [9.904, 9.843, 5.571], [2.728, 4.519, 6.785], [6.85, -0.197, 15.322], [0.227, 0.651, 6.112], [0.451, 7.987, 6.953], [4.494, 1.259, 5.649], [1.428, 1.684, 9.952], [9.25, 10.227, 9.616], [8.186, 4.253, 10.178], [2.782, 8.342, 9.58], [3.26, 1.263, 12.481], [5.103, 5.862, 11.262], [8.563, 2.838, 6.189], [1.248, 6.571, 13.044], [8.208, 5.837, 6.16], [7.056, 1.893, 10.132], [2.876, 1.287, 7.736], [9.457, 1.957, 10.785], [8.455, 3.114, 7.803], [5.592, 3.574, 6.055], [9.614, 5.144, 14.126], [9.53, 8.482, 6.399], [0.432, 0.506, 7.728], [6.58, 5.996, 6.112], [1.726, 0.815, 5.45], [1.867, 7.838, 10.83], [4.114, 5.325, 7.046], [0.811, 6.047, 8.739], [7.326, 1.817, 5.774], [7.705, 8.438, 11.802], [6.108, 8.358, 11.874], [4.606, 1.631, 11.72], [4.862, 7.462, 11.426], [1.43, 6.865, 7.487], [7.984, 2.864, 10.998], [1.761, 5.754, 6.336], [6.192, 4.191, 15.13], [0.396, 4.043, 10.222], [8.563, 4.352, 5.504], [3.749, 7.516, 12.627], [5.712, 1.647, 7.888], [4.308, 8.168, 10.076], [5.797, 2.002, 6.317], [8.154, 10.089, 11.996], [2.737, 7.598, 8.117], [9.898, 2.016, 5.808], [7.801, 2.601, 21.456], [9.275, 9.6, 22.84], [3.328, 6.034, 18.412], [9.276, 2.6, 22.84], [1.437, 7.85, 21.737], [6.637, 7.671, 19.681], [0.07, 4.348, 23.208], [2.55, 6.1, 21.453], [2.175, 1.71, 17.027], [5.271, 6.102, 21.259], [8.129, 0.852, 23.269], [2.878, 4.35, 23.267], [7.799, 6.104, 21.456], [1.648, 4.301, 15.398], [2.069, 2.524, 18.862], [2.701, 7.933, 17.62], [0.07, 7.851, 23.211], [6.405, 5.054, 13.768], [5.27, 9.601, 21.259], [5.216, 9.789, 19.113], [6.574, 0.804, 19.68], [0.298, 6.096, 19.003], [0.024, 2.6, 21.252], [5.318, 0.85, 23.216], [2.552, 2.601, 21.452], [8.13, 7.853, 23.269], [4.024, 2.599, 22.843], [1.228, 9.57, 17.413], [6.688, 0.852, 21.744], [2.877, 0.851, 23.266], [7.46, 4.702, 16.01], [0.793, 0.906, 14.827], [6.689, 4.351, 21.742], [0.068, 2.73, 17.914], [5.108, 6.293, 19.2], [7.53, 0.788, 17.246], [0.021, 9.599, 21.253], [6.14, 4.496, 19.555], [0.022, 6.101, 21.254], [8.131, 4.353, 23.268], [5.981, 8.531, 16.055], [6.686, 7.852, 21.746], [1.44, 4.349, 21.737], [9.038, 5.435, 18.245], [0.296, 1.028, 16.705], [1.582, 0.539, 13.142], [9.461, 7.922, 18.928], [4.021, 9.6, 22.843], [9.37, 0.313, 18.252], [6.866, 9.391, 17.806], [1.31, 4.357, 19.595], [7.896, 7.108, 18.023], [1.438, 0.851, 21.736], [9.275, 6.101, 22.84], [1.405, 7.856, 19.562], [5.319, 4.35, 23.213], [1.202, 6.409, 17.307], [4.022, 6.099, 22.843], [5.274, 2.6, 21.258], [5.592, 2.584, 18.99], [8.846, 1.623, 15.92], [8.062, 7.577, 16.082], [2.877, 7.85, 23.265], [4.036, 8.185, 19.228], [0.07, 0.851, 23.208], [1.162, 0.848, 19.657], [3.327, 4.832, 13.054], [5.981, 7.432, 14.485], [0.174, 9.506, 19.137], [2.549, 9.601, 21.453], [7.798, 9.602, 21.456], [5.318, 7.85, 23.218], [6.228, 2.603, 14.901], [7.738, 2.592, 18.34], [4.26, 9.404, 16.959], [7.217, 1.292, 13.943], [5.798, 1.051, 12.636], [4.447, 6.193, 14.213], [3.973, 0.938, 19.092], [0.963, 4.696, 13.651], [3.782, 3.471, 18.256], [9.379, 2.183, 19.454], [7.937, 2.743, 12.566], [7.946, 6.303, 14.423], [5.659, 1.522, 17.236], [3.011, 5.034, 16.672], [4.72, 4.606, 15.672], [8.804, 3.734, 17.092], [1.93, 9.132, 13.274], [0.231, 0.063, 11.805], [3.866, 0.844, 17.006], [5.908, 6.838, 17.418]]}, "run_times": ["melt and quench of 2 cells with the learned potential PET-MAD, 64 runs (164 atoms): 2,145 to 4,724 s each on 4 vCPUs (AMD EPYC, Intel Xeon).", "r²SCAN relaxation, 127 runs (164 atoms): 98 to 1,416 s each on 16 vCPUs (AMD EPYC, Intel Xeon).", "HSE06 single point, 4 runs (164 atoms): 370 to 740 s each on 16 vCPUs (AMD EPYC, Intel Xeon)."]}